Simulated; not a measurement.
{"fragment": "SiO", "formula": "SiO", "face": "Rh(111)", "about": "Part of a survey of atoms and small clusters of C, B, Si and P, some with N or O, which a precursor or co-reactant might leave in the thermal atomic layer deposition of Rh on itself. The slab was cut from the crystal at rev-vdW-DF2's lattice (a = 3.811 Å), and is 6.6 Å thick, with its lowest 50% of atoms held. In rev-vdW-DF2's tests of this slab with Cl, CO and an adatom, a finer k-mesh than the energies' moved an energy of adsorption by up to 0.01 eV (0.6%), a wider cell (where the site was the same) by 0.04 eV (2.1%), and more held layers by 0.06 eV (3.0%), where the percentages are of those energies' mean size. The clean slab has no moment in rev-vdW-DF2, but r²SCAN+rVV10 has a magnetic state that is 3 meV an atom lower, which isn't used.", "method": "Plane-wave PAW DFT. rev-vdW-DF2 made the structures and vibrations, from starts that learned potentials proposed, and r²SCAN+rVV10, optB88-vdW and RPBE are single points on those structures. optB88-vdW is close kin to rev-vdW-DF2, so their agreement shows little, and RPBE has no dispersion, so it binds large fragments too weakly. A star marks what is adsorbed. Each fragment is alone in its cell on a clean face, where a film that grows is crowded and rough. Energies are electronic, with no zero-point energy unless they say so. The slab is Rh64, with its lowest 32 atoms held, in a cell of 1.01 nm² by 22.5 Å, with a dipole correction. Its k-mesh is 2×2 shifted for structures and 3×3 shifted for energies, which are extrapolated from a Gaussian smearing of 0.2 eV. Each energy had a search for lower electronic states. rev-vdW-DF2's also tested for a magnet, and the other methods have spin only where it found one. Free molecules and solids were relaxed in rev-vdW-DF2 too, in cells and meshes of their own, and each method has one cutoff for them and the slab. Atoms count as bonded within 1.22 times the sum of their covalent radii plus 0.1 Å, and hollows of different stacking aren't told apart. Wavenumbers are with the slab held still, so by the reduced mass the stretch of a bond to one of its atoms is too low, by up to about half where that atom is much the lighter.", "search": "The learned potential PET-MAD relaxed 40 starts, which were made by docking it at random sites. It then tried 16 changes to the lowest. Another learned potential relaxed 48 more starts. DFT relaxed 4 of the proposed structures.", "known_errors": ["Against 9 binding energies of H, O and small molecules on Ru, Rh and Ir, derived from measurements, the mean absolute error was 0.33 eV (29% of the mean size) in rev-vdW-DF2, 0.49 (43%) in r²SCAN+rVV10, 0.33 (29%) in optB88-vdW and 0.29 (25%) in RPBE. In rev-vdW-DF2, all of them were too strong. RPBE's error is mostly that of NH₃ and two alkanes, which it binds too weakly or not at all. In rev-vdW-DF2, 7 differences between them of over 0.2 eV (0.61 on average) were 25% off, and 100% had the right sign. So rev-vdW-DF2 missed our pass mark (0.2 eV and 25%, with differences under 50% off and 85% right in sign). Trends between faces are barely tested. No measured case had a halogen, a precursor or a large ligand, or was on Mo or a compound.", "No measured case had B, Si, P, a bare cluster or a C–C scission, and the error in an energy of formation grows with each atom.", "A random 75 early fragments were searched again, about three times as hard and from another seed. In rev-vdW-DF2 that found a state over 0.1 eV lower (3% of a mean formation energy) in 6 of them, by at most 0.8 eV. The larger ones among them had had about 50 to 65 starts on PET-MAD, where later ones have 112."], "adsorption_energy_eV": {"reaction": "SiO(g) → SiO*", "rev-vdW-DF2": -2.89, "r²SCAN+rVV10": -3.39, "optB88-vdW": -2.81, "RPBE": -2.49, "range": "0.90 eV, 31% of their mean size (0.58 eV without RPBE)", "signs": "agree"}, "formation_energy_eV": {"reaction": "H2O(g) + SiH4(g) → SiO* + 3 H2(g)", "rev-vdW-DF2": -1.59, "r²SCAN+rVV10": -1.64, "optB88-vdW": -1.59, "RPBE": -1.13, "range": "0.51 eV, 34% of their mean size (0.05 eV without RPBE)", "signs": "agree"}, "desorption": {"about": "Whole, by detailed balance with an ideal gas, assuming that every collision sticks with no barrier, on 15 sites a nm². It may react sooner. The adsorbate's atoms vibrate harmonically on a rigid slab, with imaginary modes and those under 50 cm⁻¹ raised to that, which understates the entropy of what is loosely bound.", "°C": [200, 300, 400], "rev-vdW-DF2_zero_point_change_on_adsorbing_eV": 0.05, "free_energy_of_adsorption_at_10_Pa_eV": {"rev-vdW-DF2": [-1.72, -1.49, -1.26], "r²SCAN+rVV10": [-2.22, -1.98, -1.75], "optB88-vdW": [-1.64, -1.41, -1.17], "RPBE": [-1.31, -1.08, -0.85]}, "log10_rate_constant_per_s": {"rev-vdW-DF2": [-14.2, -9.0, -5.4], "r²SCAN+rVV10": [-19.5, -13.4, -9.1], "optB88-vdW": [-13.4, -8.3, -4.8], "RPBE": [-9.9, -5.5, -2.4], "range": [9.6, 7.9, 6.7], "range_without_RPBE": [6.1, 5.1, 4.3]}}, "in_rev-vdW-DF2": {"bonded": "Si to 3 Rh", "bonds_to_the_slab_Å": {"Si2–Rh(s)": [2.36, 2.37, 2.37]}, "own_bonds_Å": {"O1–Si2": 1.54}, "bader_charge_e": 0.45, "bader_charges_e": {"O1": -1.33, "Si2": 1.78}, "work_function_eV": {"clean": 5.43, "with_it": 6.51}, "d_band_centre_of_the_bonded_atoms_when_clean_eV": -1.77, "largest_move_of_a_slab_atom_Å": 0.08, "wavenumbers_cm-1": "97 98 168 171 270 1142", "poses_and_their_eV_above_it_on_the_structures_mesh": [["Si to 3 Rh", 0.0], ["Si to 3 Rh", 0.07], ["O to 1 Rh; Si to 3 Rh", 0.24]], "structure_Å": "O1 0.00 0.00 3.32; Si2 0.01 0.00 1.78; Rh(s) -1.40 -0.80 0.05; Rh(s) 1.40 -0.81 0.05; Rh(s) 0.00 1.61 0.05"}, "run_times": ["a search for a fragment's poses with the learned potential PET-MAD (66 atoms): 162 s on 16 vCPUs (Intel Xeon).", "relaxations with a learned potential, and not DFT (66 atoms): 7 s on one shared H100.", "rev-vdW-DF2 relaxation of a slab, 5 runs (64 to 66 atoms): 27 to 184 s each on 16 vCPUs (AMD EPYC, Intel Xeon).", "rev-vdW-DF2 single point on a slab, with a search for lower electronic states, 3 runs (64 to 66 atoms): 21 to 791 s each on 16 vCPUs (AMD EPYC, Intel Xeon).", "r²SCAN+rVV10 single point on a slab, with a search for lower electronic states, 2 runs (64 to 66 atoms): 103 to 290 s each on 16 vCPUs (AMD EPYC, Intel Xeon).", "optB88-vdW single point on a slab, with a search for lower electronic states, 2 runs (64 to 66 atoms): 43 to 98 s each on 16 vCPUs (AMD EPYC, Intel Xeon).", "RPBE single point on a slab, with a search for lower electronic states, 2 runs (64 to 66 atoms): 26 to 162 s each on 16 vCPUs (AMD EPYC, Intel Xeon).", "rev-vdW-DF2 force constants of an adsorbate by finite differences in the DFT code (66 atoms): 212 s on 16 vCPUs (Intel Xeon)."]}